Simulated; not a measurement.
{"formula": "YbPdAl2", "space_group": "Cmcm", "property": "orbital make-up of the electronic states", "method": {"name": "r²SCAN, with Löwdin's projections of the states", "program": "our DFT code", "known_error": "In our tests on 61 crystals, our DFT code and VASP agreed within 0.05 eV on a centre and 1 point on a share nine times in ten, but another choice of orbitals often changes a share by 10 to 60% of itself, and typically moves a centre by 0.1 eV, or by 0.3 for an early metal's d and 0.7 for a metal's p."}, "notes": ["Our DFT code projects the states on free atoms' orbitals, made orthogonal by Löwdin's method, and our own script averages over energy, so counts and shares are approximate.", "A shell's centre is the mean energy of the middle 80% of its filled states, over all its element's atoms, and its marks are the means around their 10% and 90% points. Its count includes its share of the bonds, so a formally empty shell has one too.", "Energies are from the Fermi level, and states are counted down to −12 eV, or −17 for Yb 5d and Al 3p. A shell may have gaps between its marks, so its centre is a mean and needn't be a level. Weight in a distant band can pull a mark far out, and the centre too.", "Densities of states are of both spins, and are converged to about 5%, except beside narrow peaks and in dips. Those at the Fermi level are averaged over about 0.1 eV, so beside a steep edge they take in its tail.", "The rest of the states lies in shells that aren't named, such as most elements' outer s, or in no orbital, as between the atoms. Most metals' empty p shells aren't projected on, so their neighbours' counts and shares take in part of that weight.", "The d shell of Yb is wide enough to take in part of the neighbours' states, so its weight in the filled states and at the Fermi level can be too high.", "These states are calculated without spin–orbit coupling, which would split Yb 4f.", "The remaining notes are on the crystal's structure and ground state.", "r²SCAN binds trivalent Yb too weakly, by about 0.6 eV for each Yb atom beyond its usual error, and divalent YbCl₂ by 0.4, in our tests against measurement. It also puts Yb's filled 4f levels too high, which narrows the gap of a compound of divalent Yb or closes it."], "caution": "The crystal's structure or ground state is in some doubt; see the notes after the results.", "values": {"filled_shells": {"Yb 5d": {"electrons_per_atom": 1.9, "centre_eV": -3.25, "lower_mark_eV": -6.8, "upper_mark_eV": -0.5}, "Yb 4f": {"electrons_per_atom": 13.7, "centre_eV": -0.28, "lower_mark_eV": -0.4, "upper_mark_eV": -0.2}, "Pd 4d": {"electrons_per_atom": 9.3, "centre_eV": -4.03, "lower_mark_eV": -5.2, "upper_mark_eV": -2.6}, "Al 3p": {"electrons_per_atom": 2.1, "centre_eV": -2.87, "lower_mark_eV": -6.3, "upper_mark_eV": -0.5}}, "states_at_the_fermi_level_per_eV_per_atom": 0.82, "mean_states_per_eV_per_atom_in_ranges_from_the_fermi_level": {"−1.5 to 0 eV": 2.71, "−0.3 to 0 eV": 8.12, "0 to 0.3 eV": 0.58, "0 to 1.5 eV": 0.34}, "shares_at_the_fermi_level_percent": {"Yb 4f": 51, "Al 3p": 25, "Yb 5d": 14, "Pd 4d": 4, "the rest": 7}, "states_at_the_fermi_level_per_eV_per_atom_of_its_element": {"Yb 5d": 0.45, "Yb 4f": 1.68, "Pd 4d": 0.13, "Al 3p": 0.41}}, "structure": {"cell": {"a": 4.249, "b": 10.005, "c": 7.141}, "sites": [["Yb", "4c", 0, 0.0651, 0.25], ["Pd", "4c", 0, 0.7846, 0.25], ["Al", "8f", 0, 0.3506, 0.0552]], "relaxed_in": "r²SCAN", "starting_structure": "a calculated one from the Materials Project"}, "ground_state": {"method": "r²SCAN", "program": "our DFT code", "energy_above_hull_meV_per_atom": 8, "magnetic_order": "none"}, "notes_on_the_results": {"notes": ["Within 1.5 eV of the Fermi level the density of states, per eV and atom and averaged over about 0.1 eV, is highest (14.89) at −0.25 eV. It stays above half of that from −0.38 to −0.18 eV. Within 1.5 eV of the Fermi level it is lowest (0.20) at +1.15 eV.", "The remaining notes are on the crystal's structure and ground state.", "Spin–orbit coupling takes the ground state's density of states at the Fermi level from 0.82 to 1.76 per eV per atom. So large a change may come from a sharp peak, and is then unreliable."]}, "run_times": {"this_property": ["Our DFT code, r²SCAN single point with density of states (8 atoms, 405 k-points, 2,601-point k-mesh for the density of states): 28 s on 16 vCPUs (AMD EPYC)."]}}